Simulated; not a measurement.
{"formula": "VCoPt6", "space_group": "P4/mmm", "property": "Bader charges", "method": {"name": "r²SCAN, with Bader's analysis of the density", "program": "our DFT code", "known_error": "In our tests on over 100 crystals, our DFT code's and VASP's mean charges of an element differed by 0.01 e in the median, and by about 0.3 e at most, in perchlorates, where our DFT code's match a calculation with all the electrons."}, "notes": ["Sites are numbered by element in the order of the structure's list, and are given only where an element's atoms differ by 0.05 e or more.", "A range is over the atoms of one site, which the magnetic order or its distortion makes unlike.", "A Bader charge is not an oxidation state: in a salt it's usually smaller, and in an alloy it also counts how the atoms share the space.", "Our own script averages the atoms' charges, and gives any maximum of the density on a bond between two like atoms of a non-metal or metalloid to those atoms.", "Electrons between the atoms, as in an electride, count as an atom's unless the density has a maximum there.", "The values leave out spin–orbit coupling.", "The remaining notes are on the crystal's structure and ground state.", "r²SCAN can give a metal moments that are too large, or that the real one lacks, and can choose the wrong order."], "structure": {"cell": {"a": 5.495, "c": 3.866}, "sites": [["V", "1a", 0, 0, 0], ["Co", "1c", 0.5, 0.5, 0], ["Pt", "2f", 0, 0.5, 0], ["Pt", "4k", 0.2477, 0.2477, 0.5]], "relaxed_in": "r²SCAN", "starting_structure": "a calculated one from the Alexandria database"}, "values": {"mean_charges_e": {"V": 1.44, "Co": 0.74, "Pt": -0.36}, "charges_of_unlike_sites_e": {"Co": {"from": 0.71, "to": 0.77}}, "mean_basin_volumes_Å3": {"V": 8.9, "Co": 10.0, "Pt": 16.3}}, "ground_state": {"method": "r²SCAN", "program": "our DFT code", "energy_above_hull_meV_per_atom": 0, "magnetic_order": "antiferromagnetic"}, "run_times": {"this_property": ["Our DFT code, r²SCAN single point with Bader charges (32 atoms, 200 k-points, spin-polarised): 1.8 min on 16 vCPUs (AMD EPYC)."]}}